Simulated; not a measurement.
{"formula": "Sr2NiIrIn4", "space_group": "Amm2", "property": "plasma frequency and Fermi velocity", "method": {"name": "r²SCAN", "program": "The DFT code and BoltzTraP2 26.3.1", "known_error": "In our tests on 28 metals, its plasma frequencies missed the measured ones by 13% in the median and were mostly too high, most of all in the magnets Fe and FeSn, at 1.7 and 2.6 times the measured."}, "notes": ["BoltzTraP2 interpolated the bands from 3258 irreducible k-points. The sums over the Fermi surface are at 300 K, without spin–orbit coupling. The plasma frequency is Drude's, unscreened. All electrons are taken to have one mean free path λ, which isn't calculated. Correlations that make electrons heavier are left out."], "structure": {"cell": {"a": 7.841, "b": 4.391, "c": 11.092}, "sites": [["Sr", "2a", 0, 0, 0], ["Sr", "2b", 0.5, 0, 0.1119], ["Ni", "2a", 0, 0, 0.2741], ["Ir", "2b", 0.5, 0, 0.8347], ["In", "4c", 0.1902, 0, 0.7134], ["In", "4c", 0.2993, 0, 0.3935]], "relaxed_in": "r²SCAN", "starting_structure": "a calculated one from the Open Quantum Materials Database"}, "values": {"plasma_frequency_eV": 3.87, "rms_fermi_velocity_1e5_m_per_s": 5.35, "resistivity_times_mean_free_path_1e-16_ohm_m2": 18.5, "lowest_plasma_frequency_eV": 3.02, "highest_plasma_frequency_eV": 4.31, "resistivity_times_mean_free_path_along_best_axis_1e-16_ohm_m2": 15.0, "resistivity_times_mean_free_path_along_worst_axis_1e-16_ohm_m2": 28.1}, "ground_state": {"method": "r²SCAN", "program": "dft", "energy_above_hull_meV_per_atom": 31, "magnetic_order": "none"}, "notes_on_the_results": {"notes": ["The plasma frequency is 4.31 eV along b, 4.14 along a and 3.02 along c, with a root mean square of 3.87. On their own k-mesh, these sums have 0.48 states per eV and atom at the Fermi level.", "The resistivity times λ is 15.0 × 10⁻¹⁶ Ω m² along b, 16.6 along a and 28.1 along c, with a harmonic mean of 18.5."]}, "run_times": {"this_property": ["r²SCAN single point with band energies (8 atoms, 240 k-points, bands at 88 k-points): 32 s on 4 vCPUs (AMD EPYC).", "r²SCAN single point with band energies, 9 runs (8 atoms, 240 k-points): from 19 s (bands at 201 k-points) to 53 s (bands at 1,629 k-points) on 16 vCPUs (AMD EPYC), summing to 4.9 min.", "BoltzTraP2, band interpolation and Boltzmann transport, 4 runs (8 atoms, 6 bands): from 4 s (88 irreducible k-points) to 11 s (1,229 irreducible k-points) on 4 vCPUs (AMD EPYC), summing to 23 s.", "BoltzTraP2, band interpolation and Boltzmann transport (8 atoms, 6 bands, 3,258 irreducible k-points): 35 s on 32 vCPUs (Intel Xeon).", "Together these used 1.7 vCPU-hours."]}}